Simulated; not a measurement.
{"formula": "LaAlGe2O7", "space_group": "P2_1/c", "property": "effective masses", "method": {"name": "r²SCAN without spin–orbit coupling or phonons, as the bare bands' conductivity masses, averaged over each edge's carriers at 300 K", "program": "The DFT code and BoltzTraP2 26.3.1", "known_error": "In our tests against HSE06 with spin–orbit coupling, r²SCAN's mean masses were 8% off for the electrons of 12 semiconductors and 13% off for the holes of nine, which were mostly too light."}, "notes": ["A carrier's mass is the harmonic mean over directions.", "The distance to the next band is the least at one k-point, among the states within 0.1 eV of the edge.", "Coordinates of k are in the reciprocal axes of the conventional cell.", "The remaining notes are on the crystal's structure and ground state.", "The gap in r²SCAN is typically 20 to 30% too narrow, by our tests."], "values": {"electron_mass_mₑ": 0.44, "electron_masses_by_direction_mₑ": {"along b": 0.4, "at 2° from c": 0.43, "at 2° from the normal to the bc plane": 0.49}, "electron_density_of_states_mass_mₑ": 0.43, "effective_density_of_conduction_states_at_300_K_per_cm3": 7e+18, "conduction_bottom_at": "Γ", "distance_to_the_next_conduction_band_eV": 1.09, "hole_mass_mₑ": 3.0, "hole_masses_by_direction_mₑ": {"along a": 1.5, "along b": 3.3, "normal to the ab plane": 30}, "hole_density_of_states_mass_mₑ": 4.0, "effective_density_of_valence_states_at_300_K_per_cm3": 2e+20, "valence_top_at": "zone-boundary point k = (0.5, 0, 0)", "distance_to_the_next_valence_band_eV": 0.0}, "structure": {"cell": {"a": 7.322, "b": 6.57, "c": 12.871, "beta": 117.5}, "sites": [["La", "4e", 0.2381, 0.146, 0.4749], ["Al", "4e", 0.2153, 0.1056, 0.7308], ["Ge", "4e", 0.2062, 0.6557, 0.4482], ["Ge", "4e", 0.3019, 0.5927, 0.7174], ["O", "4e", 0.0029, 0.6661, 0.9112], ["O", "4e", 0.1647, 0.6784, 0.1874], ["O", "4e", 0.1991, 0.0513, 0.8623], ["O", "4e", 0.2273, 0.1123, 0.2759], ["O", "4e", 0.2442, 0.5069, 0.5717], ["O", "4e", 0.4053, 0.6812, 0.9749], ["O", "4e", 0.4312, 0.1239, 0.7019]], "relaxed_in": "r²SCAN", "starting_structure": "a calculated one from the Materials Project"}, "ground_state": {"method": "r²SCAN", "program": "dft", "energy_above_hull_meV_per_atom": 2, "magnetic_order": "none"}, "run_times": {"this_property": ["r²SCAN single point with band energies, 6 runs (44 atoms, 18 k-points): from 18 s (bands at 33 k-points) to 1.8 min (bands at 320 k-points) on 16 vCPUs (AMD EPYC), summing to 7.0 min.", "BoltzTraP2, band interpolation and Boltzmann transport (44 atoms, 9 bands, 511 irreducible k-points): 15 s on 4 vCPUs (AMD EPYC).", "Together these used 1.9 vCPU-hours."]}}